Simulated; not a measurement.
{"material": "TlCu6S4", "space_group": "I4/mmm (139)", "method": "Plane-wave PAW DFT in our DFT code, on a perfect, fully ordered crystal, which may really be disordered, or stable only at another pressure or temperature. The main method, r²SCAN, relaxed it at 0 K within its space group, and searched its primitive cell for a lower electronic or magnetic state. Its Fermi surface is in r²SCAN, PBEsol, LAK (the meta-GGA of Lebeda, Aschebrock and Kümmel), HSE06 and r²SCAN with spin–orbit coupling, all from that structure and any moments, with no further search. Spin–orbit coupling is left out unless it's named. The interpolated bands were cut into sheets at a row of energies, for a thermal mean at 295 K, and Chambers's formula was summed over the electrons' semiclassical orbits on them, without magnetic breakdown. Except in any section on phonons, the scattering isn't calculated. Every state is assumed to have either the same mean free path λ or the same relaxation time, whose size then cancels from the weak-field Hall coefficient.", "definitions": "The Hall tensor R is that of E = (R B) × J, and is negative for electrons. Its mean is a third of its trace. The Hall density is 1/|eR|, from that mean, and counts the carriers only for a single round pocket. ρλ is the resistivity times an equal path, and its mean is that of the mean conductivity. The Hall mobility is the size of the mean R over the mean resistivity, so in an anisotropic metal it mixes directions. It's left out where the anisotropy is extreme, or puts it above the mobility for every choice of axes. The ballistic conductance is per area of the named plane. x lies along a, y in the plane of a and b, and z at right angles to both.", "tests": "Our tests, as shares of a Hall tensor's largest component (or of 0.5e-10 m³/C, if that is more), for assumed scattering: in the main method, finer meshes and sheets moved about 4,000 metals' tensors at 0 K by a median 0.3%, about one in 100 by over 10%, and the worst by 56%. Our own sum over the triangles stands in for the orbits where the usual sheets failed, where ρλ differs over tenfold between directions, or where the tensors at 0 and 295 K lie very far apart. In PBEsol, VASP with BoltzTraP2 repeated 131 cells of up to 8 atoms within a median 2.5% for equal paths and 5% for equal times, though a tenth were over about 20% off, and the worst 73%. The finer settings moved the mean transverse magnetoresistance at 100 T nm by a median 0.3% of itself and up to 20%, where it's over 0.001%. HSE06's k-mesh is twice as coarse as the others', and neither it nor the phonons' meshes were tested.", "lab_check": "Our Hall coefficients missed their lab check, which was fixed beforehand for equal paths. In 15 nonmagnetic compounds at room temperature, two of them silicides and none an aluminide, the main method's differed from the measured ones by a median 59%, with one sign wrong, and 5 of 14 elements' signs were wrong too. For equal times the compounds' differed by 57%, with no sign wrong. With the phonons' own scattering they differed by 39%, with no sign wrong, in the 14 that gave a value. Most of the measurements are of films or were read off figures, and three doubtful ones were left out. Other studies of three of our worst misses, which we looked for only afterwards, differ from those used by up to tenfold and lie nearer to ours, so these figures may overstate our errors up to twofold.", "doubts": ["Some of these results are doubtful; see the notes after them."], "with_the_phonons'_scattering": "Its phonons weren't calculated, so its stability is unchecked too.", "Hall_coefficient_at_295_K_for_assumed_scattering_1e-10_m3_C": {"r²SCAN": {"equal_mean_free_paths": {"field along a": 6.18, "field along c": 9.94, "mean": 7.43}, "equal_relaxation_times": {"field along a": 2.77, "field along c": 4.99, "mean": 3.51}}, "PBEsol": {"equal_mean_free_paths": {"field along a": 5.7, "field along c": 10.1, "mean": 7.17}, "equal_relaxation_times": {"field along a": 2.77, "field along c": 4.68, "mean": 3.4}}, "LAK": {"equal_mean_free_paths": {"field along a": 7.21, "field along c": 9.91, "mean": 8.11}, "equal_relaxation_times": {"field along a": 2.72, "field along c": 5.04, "mean": 3.49}}, "HSE06": {"equal_mean_free_paths": {"field along a": 5.66, "field along c": 10.4, "mean": 7.23}, "equal_relaxation_times": {"field along a": 1.29, "field along c": 7.05, "mean": 3.21}}, "r²SCAN with spin–orbit coupling": {"equal_mean_free_paths": {"field along a": 5.9, "field along c": 9.92, "mean": 7.24}, "equal_relaxation_times": {"field along a": 2.84, "field along c": 4.92, "mean": 3.53}}}, "its_mean_for_equal_paths": {"sign": "All 5 methods with a value have it positive, though they share that assumption.", "range_across_methods_1e-10_m3_C": 0.94, "as_percent_of_their_mean_size": 13.0}, "from_that_mean": {"r²SCAN": {"sign": "as of holes", "Hall_density_1e22_per_cm3": 0.839, "Hall_density_per_atom": 0.14, "Hall_mobility_for_each_nm_of_path_cm2_V_s": 2.06}, "PBEsol": {"sign": "as of holes", "Hall_density_1e22_per_cm3": 0.871, "Hall_density_per_atom": 0.145, "Hall_mobility_for_each_nm_of_path_cm2_V_s": 2.01}, "LAK": {"sign": "as of holes", "Hall_density_1e22_per_cm3": 0.77, "Hall_density_per_atom": 0.128, "Hall_mobility_for_each_nm_of_path_cm2_V_s": 2.23}, "HSE06": {"sign": "as of holes", "Hall_density_1e22_per_cm3": 0.863, "Hall_density_per_atom": 0.144, "Hall_mobility_for_each_nm_of_path_cm2_V_s": 1.89}, "r²SCAN with spin–orbit coupling": {"sign": "as of holes", "Hall_density_1e22_per_cm3": 0.862, "Hall_density_per_atom": 0.144, "Hall_mobility_for_each_nm_of_path_cm2_V_s": 2.0}}, "by_band_in_r²SCAN_for_equal_paths": {"about": "The bands near the Fermi level, upwards in energy, but for those with next to no part. Two that a screw axis sticks together on a face of the zone count as one.", "bands": [{"percent_of_the_conductivity": 0.1, "part_of_the_mean_Hall_coefficient_1e-10_m3_C": 0.109}, {"percent_of_the_conductivity": 23.4, "part_of_the_mean_Hall_coefficient_1e-10_m3_C": 2.94}, {"percent_of_the_conductivity": 33.4, "part_of_the_mean_Hall_coefficient_1e-10_m3_C": 3.11}, {"percent_of_the_conductivity": 43.2, "part_of_the_mean_Hall_coefficient_1e-10_m3_C": 1.27}]}, "magnetoresistance": {"about": "The rise of the resistivity in a field, in % and to no finer than 0.001, for equal paths. It depends only on the field times the path. A mean is over fields and currents along x, y and z. These values have no lab check.", "transverse_mean": {"r²SCAN": {"100 T nm": 3.0, "1000 T nm": 96.0}, "PBEsol": {"100 T nm": 3.0, "1000 T nm": 98.0}, "LAK": {"100 T nm": 2.9, "1000 T nm": 93.0}, "HSE06": {"100 T nm": 2.8, "1000 T nm": 90.0}, "r²SCAN with spin–orbit coupling": {"100 T nm": 2.5, "1000 T nm": 93.0}}, "longitudinal_mean": {"r²SCAN": {"100 T nm": 0.92, "1000 T nm": 24.0}, "PBEsol": {"100 T nm": 0.95, "1000 T nm": 23.0}, "LAK": {"100 T nm": 0.93, "1000 T nm": 24.0}, "HSE06": {"100 T nm": 0.77, "1000 T nm": 24.0}, "r²SCAN with spin–orbit coupling": {"100 T nm": 0.76, "1000 T nm": 22.0}}, "in_r²SCAN_at_100_T_nm": {"field along x": {"current along x": 0.23, "current along y": 0.38, "current along z": 7.6}, "field along y": {"current along x": 0.38, "current along y": 0.23, "current along z": 7.6}, "field along z": {"current along x": 0.92, "current along y": 0.92, "current along z": 2.3}}}, "Fermi_surface": {"r²SCAN": {"rho_lambda_1e-16_ohm_m2": {"along a": 26.4, "along c": 137.0, "mean": 36.1}, "mean_speed_1e5_m_s": 2.57, "ballistic_conductance_1e15_S_m2": {"(001)": 0.0978, "(100)": 0.264, "(110)": 0.234, "(101)": 0.261, "(111)": 0.233}}, "PBEsol": {"rho_lambda_1e-16_ohm_m2": {"along a": 26.4, "along c": 118.0, "mean": 35.6}, "mean_speed_1e5_m_s": 2.61, "ballistic_conductance_1e15_S_m2": {"(001)": 0.106, "(100)": 0.265, "(110)": 0.237, "(101)": 0.263, "(111)": 0.236}}, "LAK": {"rho_lambda_1e-16_ohm_m2": {"along a": 26.2, "along c": 161.0, "mean": 36.3}, "mean_speed_1e5_m_s": 2.42, "ballistic_conductance_1e15_S_m2": {"(001)": 0.09, "(100)": 0.265, "(110)": 0.234, "(101)": 0.262, "(111)": 0.233}}, "HSE06": {"rho_lambda_1e-16_ohm_m2": {"along a": 27.7, "along c": 155.0, "mean": 38.2}, "mean_speed_1e5_m_s": 3.51, "ballistic_conductance_1e15_S_m2": {"(001)": 0.0884, "(100)": 0.251, "(110)": 0.22, "(101)": 0.249, "(111)": 0.219}}, "r²SCAN with spin–orbit coupling": {"rho_lambda_1e-16_ohm_m2": {"along a": 26.3, "along c": 144.0, "mean": 36.2}, "mean_speed_1e5_m_s": 2.5, "ballistic_conductance_1e15_S_m2": {"(001)": 0.0944, "(100)": 0.265, "(110)": 0.233, "(101)": 0.262, "(111)": 0.232}}}, "at_0_K": {"Hall_coefficient_1e-10_m3_C": {"r²SCAN": {"equal_mean_free_paths": {"field along a": 6.27, "field along c": 9.82, "mean": 7.45}, "equal_relaxation_times": {"field along a": 1.67, "field along c": 5.46, "mean": 2.93}}}, "largest_change_of_a_component_with_finer_meshes_and_sheets_in_r²SCAN": {"equal_mean_free_paths": {"1e-10_m3_C": 0.07, "percent_of_the_largest_component": 0.7}, "equal_relaxation_times": {"1e-10_m3_C": 0.025, "percent_of_the_largest_component": 0.5}}}, "copper_calculated_likewise": {"Hall_coefficient_at_295_K_1e-10_m3_C": {"with_the_phonons'_scattering": {"r²SCAN": -0.399, "PBEsol": -0.389, "RPBE": -0.477}, "equal_mean_free_paths": {"r²SCAN": -0.357, "PBEsol": -0.358, "LAK": -0.35, "HSE06": -0.375}, "equal_relaxation_times": {"r²SCAN": -0.452, "PBEsol": -0.453, "LAK": -0.444, "HSE06": -0.472}}, "transverse_magnetoresistance_at_100_T_nm_percent": {"r²SCAN": 0.027, "PBEsol": 0.027, "LAK": 0.027, "HSE06": 0.028}}, "structure_in_r²SCAN": {"conventional_cell": {"lengths_A": [3.8909, 3.8909, 24.2204], "angles_deg": [90.0, 90.0, 90.0]}, "primitive_vectors_A": [[-1.9454, 1.9454, 12.1102], [1.9454, -1.9454, 12.1102], [1.9454, 1.9454, -12.1102]], "fractional_sites": [["Tl", 0.0, 0.0, 0.0], ["Cu", 0.75, 0.25, 0.5], ["Cu", 0.25, 0.75, 0.5], ["Cu", 0.6301, 0.1301, 0.5], ["Cu", 0.1301, 0.6301, 0.5], ["Cu", 0.3699, 0.8699, 0.5], ["Cu", 0.8699, 0.3699, 0.5], ["S", 0.1945, 0.1945, 0.0], ["S", 0.8055, 0.8055, 0.0], ["S", 0.4183, 0.4183, 0.0], ["S", 0.5817, 0.5817, 0.0]]}, "notes_on_the_results": {"doubts": ["In HSE06 the program warned of a possible lower state, with a gap or unpaired spins, though true metals can get that warning too. None was searched for.", "In r²SCAN its ρλ differs 5.2-fold between directions, so a polycrystal's Hall coefficient can lie far from this mean."]}, "run_times": ["relaxation of the crystal in our DFT code, with no result as it ran out of memory: 680 s on 32 vCPUs (Intel Xeon).", "r²SCAN relaxation of the crystal, with a search for lower electronic states, in our DFT code (11 atoms): 104 s on one H100.", "r²SCAN Fermi sheets at 295 K, with their orbits in a magnetic field, in our DFT code (11 atoms): 830 s on 16 vCPUs (Intel Xeon).", "r²SCAN Fermi sheets at 0 K, with their orbits in a magnetic field, in our DFT code, 2 runs (11 atoms): 109 to 328 s each on 16 vCPUs (Intel Xeon).", "PBEsol Fermi sheets at 295 K, with their orbits in a magnetic field, in our DFT code (11 atoms): 123 s on 16 vCPUs (AMD EPYC).", "LAK Fermi sheets at 295 K, with their orbits in a magnetic field, in our DFT code (11 atoms): 252 s on 16 vCPUs (Intel Xeon).", "HSE06 Fermi sheets at 295 K, with their orbits in a magnetic field, in our DFT code (11 atoms): 654 s on 16 vCPUs (Intel Xeon).", "r²SCAN with spin–orbit coupling Fermi sheets at 295 K, with their orbits in a magnetic field, in our DFT code (11 atoms): 213 s on 16 vCPUs (AMD EPYC)."]}